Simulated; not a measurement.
{"formula": "Ba2CaCuV2F14", "space_group": "C2/c", "property": "effective masses", "method": {"name": "r²SCAN+U without spin–orbit coupling or phonons, as the bare bands' conductivity masses, averaged over each edge's carriers at 300 K", "program": "The DFT code and BoltzTraP2 26.3.1"}, "notes": ["A carrier's mass is the harmonic mean over directions.", "The distance to the next band is the least at one k-point, among the states within 0.1 eV of the edge.", "A density-of-states mass is that of one band with both spins which would hold as many carriers.", "The moments are held in their order, which a real crystal may have lost at 300 K. Another order, even of nearly the same energy, can halve or double a heavy mass.", "Values are capped at 50 mₑ. A heavier mass is only rough, and the interpolation's noise can make it far too light.", "These masses can depend strongly on the U, and with the same U two codes differed by a quarter in one of our tests. Real carriers in such a crystal may hop as small polarons, which are left out.", "Coordinates of k are in the reciprocal axes of the conventional cell.", "The remaining notes are on the crystal's structure and ground state.", "r²SCAN+U can choose the wrong magnetic order, or give one to a crystal that really has none."], "caution": "Some of these results are doubtful; see the notes after them.", "structure": {"cell": {"a": 13.809, "b": 5.368, "c": 14.812, "beta": 91.93}, "sites": [["Ba", "8f", 0.1893, 0.4332, 0.1225], ["Ca", "4e", 0, 0.9202, 0.25], ["Cu", "4a", 0, 0, 0], ["V", "8f", 0.1208, 0.4769, 0.3761], ["F", "8f", 0.0085, 0.4263, 0.6553], ["F", "8f", 0.0522, 0.0668, 0.1167], ["F", "8f", 0.0839, 0.2876, 0.4852], ["F", "8f", 0.1218, 0.205, 0.292], ["F", "8f", 0.1379, 0.2377, 0.9547], ["F", "8f", 0.1597, 0.2976, 0.7761], ["F", "8f", 0.2473, 0.0905, 0.5941]], "relaxed_in": "r²SCAN+U (U = 1 eV on V)", "starting_structure": "a calculated one from the Materials Project"}, "values": {"electron_mass_mₑ": "over 50", "electron_masses_by_direction_mₑ": {"along b": "over 50", "at 7° from c": "over 50", "at 7° from the normal to the bc plane": "over 50"}, "electron_density_of_states_mass_mₑ": 20, "effective_density_of_conduction_states_at_300_K_per_cm3": 2.3e+21, "conduction_bottom_at": "zone-boundary point k = (1, 0, 0)", "distance_to_the_next_conduction_band_of_its_spin_eV": 0.0, "distance_to_the_conduction_bottom_of_the_other_spin_eV": 2.0, "hole_mass_mₑ": "over 50", "hole_masses_by_direction_mₑ": {"at 9° from [101]": "over 50", "along b": "over 50", "at 5° from [10−1]": "over 50"}, "hole_density_of_states_mass_mₑ": 19, "effective_density_of_valence_states_at_300_K_per_cm3": 2.1e+21, "valence_top_at": "zone-boundary point k = (1, 0, 0)", "distance_to_the_next_valence_band_of_its_spin_eV": 0.0, "distance_to_the_valence_top_of_the_other_spin_eV": 1.61}, "ground_state": {"method": "r²SCAN+U", "program": "dft", "energy_above_hull_meV_per_atom": 0, "magnetic_order": "ferrimagnetic", "kind_of_order_is_decided_in_this_method": false}, "notes_on_the_results": {"notes": ["Electrons, whose edge lies at the zone-boundary point k = (1, 0, 0): 360 mₑ along b, 900 at 7° from c and 1500 at 7° from the normal to the bc plane, with a harmonic mean of 660. Their density-of-states mass, that of one band with both spins which would hold as many carriers as all their valleys do, is 20.3 mₑ. At the edge's own wavevector, the next band of its spin lies 0.01 eV higher. Among the states within 0.1 eV of the edge, that vertical distance falls to zero. The other spin's edge lies about 2.00 eV higher.", "Holes, whose edge lies at the zone-boundary point k = (1, 0, 0): 73 mₑ at 9° from [101], 300 along b and 310 at 5° from [10−1], with a harmonic mean of 150. Their density-of-states mass, that of one band with both spins which would hold as many carriers as all their valleys do, is 19.2 mₑ. At the edge's own wavevector, the next band of its spin lies 0.02 eV lower. Among the states within 0.1 eV of the edge, that vertical distance falls to zero. The other spin's edge lies about 1.61 eV lower.", "The gap of these bands, 1.07 eV, is well under HSE06's, 3.30, but HSE06 can overstate the gaps of such compounds, so either may be the nearer.", "The interpolation failed our checks on a uniform k-mesh of 108 points, so these masses are from one of 810, with any finer points near the band edges.", "The remaining notes are on the crystal's structure and ground state.", "The magnetic order is undecided, since the lowest states are too close to rank with confidence.", "The crystal has moments on Cu, which has no U, and in our tests on such compounds the gap in r²SCAN+U was typically a third of HSE06's."], "on_the_method": {"known_error": "We have no test on magnets or on bands as narrow as its electrons' and holes', whose masses depend strongly on the functional and the U, and whose real carriers often hop as small polarons."}}, "run_times": {"this_property": ["r²SCAN+U single point with band energies, 19 runs (40 atoms, 80 k-points, spin-polarised): from 63 s (bands at 24 k-points) to 4.2 min (bands at 160 k-points) on 16 vCPUs (AMD EPYC), summing to 45 min.", "BoltzTraP2, band interpolation and Boltzmann transport, 3 runs (40 atoms, 10 bands): from 3 s (35 irreducible k-points) to 5 s (552 irreducible k-points) on 4 vCPUs (Intel Xeon), summing to 12 s.", "Together these used 12 vCPU-hours."]}}